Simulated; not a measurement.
{"material": "YGa₆ on AlGaSb₂(001)", "family": "metallic compounds on III–V and II–VI semiconductors", "design": {"semiconductor": "AlGaSb2", "face": "(001)", "contact": "YGa6"}, "name": "YGa₆ on AlGaSb₂(001)", "semiconductor": "AlGaSb2", "semiconductor_face": "(001)", "contact": "YGa6", "contact_structure": "relaxed from COD 1523759", "contact_space_group": "P4/nbm", "spin": "none, so any magnetic order is left out", "terminating_element": null, "segregated_element": null, "method": "Periodic cells of alternating semiconductor and contact, each with two interfaces and its own orientation of the contact, which takes the strain. The learned potential PET-MAD chose each cell's endings and arrangement. Our DFT code then relaxed all but the semiconductor's middle in r²SCAN (with that build's own PAW datasets, at 480 eV). That build's own runs of the bulk crystals set its energies and levels against tables of the crystals' lattices, energies of formation and HSE06 band edges. Those tables and the comparison with measurements were made beforehand, with older builds of our DFT code. A barrier joins r²SCAN's Fermi level to the bulk's HSE06 band edges through the electrostatic potential in that middle, with spin–orbit coupling in the valence edge. It and the interface energy are means of the cell's two interfaces. The interface energy is against the bulk semiconductor and the strained contact, whose strain energy is the learned potential's, at the chemical potentials given, which are in the middle of any range that is left free, and against the pure element for any added atoms. That with no reservoir has each cell at the potentials that favour it least, of those that the two crystals allow with the difference between the two mixed elements held as given. A relaxation has settled once its forces are under 0.12 eV/Å and the next step promises under 0.03 eV, or once they are under 0.35 eV/Å and two steps have gained under 0.03 eV.", "check_against_measurements": {"summary": "This method failed its comparison with measurements on such contacts. Against 47 published barriers of cleanly laid contacts on III–V crystals, nearly all pure metals and two on an antimony-covered face, it was 0.30 eV off (root mean square), and 0.19 eV too low on average. The difference between two contacts on one crystal was 0.22 eV off, which is worse than the 0.17 eV of predicting none, though the difference between two semiconductors under one metal did beat that. These compounds, the ordered alloys and interface energies are unchecked. So these values are this method's, and aren't known to be a real contact's.", "properties": {}}, "notes": ["every interface is clean and at 0 K; the search lets the outer 3 to 4 Å of each crystal mix, which for a reactive metal can take up most or all of the contact, as that may be only 11 Å thick", "the search is short and can miss the lowest arrangement, and the barriers have no image lowering or band bending", "the k-mesh is shifted to leave out the zone's centre, so states at a band's very edge aren't sampled; a negative barrier means that the Fermi level lies in the band, and its size is rough", "VASP supplied the band edges' small steps from the k-mesh to the true extrema, and the spin–orbit shift", "the two mixed elements' chemical potentials differ as the energies of formation of AlSb and GaSb do, or as nearly as the contact allows", "AlGaSb₂ is an ordered crystal, which stands for the alloy with equal parts", "a parent compound's calculated gap is 0.2 to 0.4 eV too narrow, so this crystal's is probably narrower than the real alloy's"], "caution": "Some of these results are doubtful; see the notes after them.", "electron_barrier_eV": 0.24, "hole_barrier_eV": 0.6, "hse06_band_gap_eV": 0.85, "interface_energy_J_per_m2": 0.11, "interface_energy_with_no_reservoir_J_per_m2": 0.75, "values_are": "means over the cells", "cells_without_a_result": 0, "barrier_standard_error_eV": 0.16, "barrier_standard_error_is": "from these cells' scatter", "chemical_potentials_against_the_elements_eV": {"Al": -0.28, "Ga": -0.2, "Sb": -0.26, "Y": -1.23}, "cells": [{"contact_face": "(001)", "contact_strains_percent": [3.9, 3.9], "area_angstrom2": 38.0, "formula": "Al8Ga31Sb18Y7", "electron_barrier_eV": 0.4, "hole_barrier_eV": 0.44, "interface_energy_J_per_m2": -0.08, "rough_electron_barriers_at_the_semiconductors_upper_and_lower_faces_from_the_field_in_its_middle_eV": [0.65, 0.15], "k_mesh": [4, 4, 1], "largest_force_eV_per_angstrom": 0.054, "relaxation_settled": true, "thickest_mixed_layer_angstrom": 2.2, "contact_atoms": 30, "contact_atoms_over_3.6_angstrom_from_the_semiconductors": 22, "structure_from_the_learned_potential": {"lattice_angstrom": [[4.358, 4.358, 0.0], [-4.358, 4.358, 0.0], [-0.004, 2.184, 42.308]], "species": ["Ga", "Ga", "Ga", "Ga", "Ga", "Y", "Y", "Sb", "Sb", "Al", "Al", "Sb", "Sb", "Ga", "Ga", "Sb", "Sb", "Al", "Al", "Sb", "Sb", "Ga", "Ga", "Sb", "Sb", "Al", "Al", "Sb", "Sb", "Ga", "Ga", "Sb", "Sb", "Al", "Al", "Sb", "Sb", "Y", "Ga", "Ga", "Sb", "Sb", "Y", "Y", "Ga", "Ga", "Ga", "Ga", "Ga", "Ga", "Ga", "Ga", "Ga", "Ga", "Ga", "Ga", "Y", "Y", "Ga", "Ga", "Ga", "Ga", "Ga", "Ga"], "cartesian_positions_angstrom": [[0.274, 4.369, -15.922], [2.184, 6.206, -15.872], [2.177, 2.487, -15.844], [4.05, 4.36, -15.893], [-2.197, 4.341, -14.964], [-0.003, 6.53, -13.673], [-0.01, 2.178, -13.676], [2.177, 4.366, -12.521], [-2.177, 4.364, -12.24], [2.184, 6.418, -10.752], [2.183, 2.314, -10.753], [0.004, 2.18, -9.226], [0.004, 6.542, -9.227], [0.008, 0.002, -7.677], [-0.01, 4.361, -7.678], [2.179, 4.358, -6.152], [-2.179, 4.358, -6.152], [2.179, 2.179, -4.608], [2.179, 6.537, -4.608], [0.0, 6.537, -3.064], [0.0, 2.179, -3.064], [0.0, 0.0, -1.532], [0.0, 4.358, -1.532], [2.179, 4.358, 0.0], [-2.179, 4.358, 0.0], [2.179, 2.179, 1.544], [2.179, 6.537, 1.544], [0.0, 6.537, 3.088], [0.0, 2.179, 3.088], [0.0, 0.0, 4.62], [0.0, 4.358, 4.62], [2.179, 4.358, 6.152], [-2.179, 4.358, 6.152], [2.172, 2.21, 7.691], [2.176, 6.505, 7.689], [-0.005, 2.171, 9.289], [-0.005, 6.529, 9.284], [-2.203, 4.351, 10.533], [0.878, 4.35, 10.911], [3.451, 4.34, 10.913], [2.135, 6.513, 12.718], [-2.201, 6.527, 12.728], [-0.014, 0.041, 13.973], [0.022, 4.335, 13.965], [-2.225, 2.378, 15.321], [-2.029, 6.404, 15.335], [2.146, 4.327, 16.401], [-0.015, 2.166, 16.454], [-3.129, 4.245, 16.779], [-0.029, 5.741, 16.695], [2.674, 4.391, 18.795], [-1.896, 4.362, 18.914], [-0.015, 2.581, 18.865], [0.017, 6.781, 18.926], [2.115, 6.397, 20.212], [2.059, 2.14, 20.177], [4.323, 4.33, 21.432], [-0.058, 4.337, 21.439], [2.181, 6.529, 22.62], [2.157, 2.21, 22.579], [-0.003, 1.989, 23.984], [-0.054, 6.38, 23.953], [2.074, 4.308, 24.017], [-2.273, 4.362, 23.979]]}, "structure_relaxed_in_r2scan": {"lattice_angstrom": [[4.358, 4.358, 0.0], [-4.358, 4.358, 0.0], [0.074, 2.236, 42.161]], "species": ["Ga", "Ga", "Ga", "Ga", "Ga", "Y", "Y", "Sb", "Sb", "Al", "Al", "Sb", "Sb", "Ga", "Ga", "Sb", "Sb", "Al", "Al", "Sb", "Sb", "Ga", "Ga", "Sb", "Sb", "Al", "Al", "Sb", "Sb", "Ga", "Ga", "Sb", "Sb", "Al", "Al", "Sb", "Sb", "Y", "Ga", "Ga", "Sb", "Sb", "Y", "Y", "Ga", "Ga", "Ga", "Ga", "Ga", "Ga", "Ga", "Ga", "Ga", "Ga", "Ga", "Ga", "Y", "Y", "Ga", "Ga", "Ga", "Ga", "Ga", "Ga"], "cartesian_positions_angstrom": [[0.312, 4.366, -15.841], [2.194, 6.214, -15.806], [2.208, 2.492, -15.767], [4.051, 4.369, -15.824], [-2.185, 4.341, -15.055], [0.002, 6.534, -13.629], [0.006, 2.177, -13.632], [2.185, 4.358, -12.486], [-2.174, 4.354, -12.259], [2.18, 6.44, -10.737], [2.179, 2.273, -10.741], [0.001, 2.178, -9.212], [0.0, 6.536, -9.212], [0.008, -0.001, -7.679], [-0.008, 4.357, -7.678], [2.179, 4.358, -6.152], [-2.179, 4.358, -6.152], [2.179, 2.179, -4.608], [2.179, 6.537, -4.608], [0.0, 6.537, -3.064], [0.0, 2.179, -3.064], [0.0, 0.0, -1.532], [0.0, 4.358, -1.532], [2.179, 4.358, 0.0], [-2.179, 4.358, 0.0], [2.179, 2.179, 1.544], [2.179, 6.537, 1.544], [0.0, 6.537, 3.088], [0.0, 2.179, 3.088], [0.0, 0.0, 4.62], [0.0, 4.358, 4.62], [2.179, 4.358, 6.152], [-2.179, 4.358, 6.152], [2.17, 2.211, 7.694], [2.173, 6.499, 7.689], [-0.011, 2.166, 9.281], [-0.007, 6.524, 9.284], [-2.195, 4.339, 10.54], [0.892, 4.35, 10.909], [3.433, 4.34, 10.903], [2.161, 6.542, 12.752], [-2.18, 6.5, 12.743], [-0.029, 0.025, 13.937], [0.025, 4.315, 13.932], [-2.317, 2.322, 15.39], [-2.076, 6.361, 15.377], [2.451, 4.321, 16.408], [-0.025, 2.497, 16.448], [-3.269, 4.294, 16.756], [-0.07, 5.482, 16.721], [2.47, 4.339, 18.87], [-1.898, 4.355, 18.846], [-0.033, 2.399, 18.905], [0.018, 6.775, 18.855], [2.103, 6.434, 20.191], [2.089, 2.114, 20.176], [4.372, 4.356, 21.42], [-0.009, 4.358, 21.432], [2.257, 6.583, 22.606], [2.251, 2.286, 22.585], [0.051, 1.964, 23.914], [0.004, 6.395, 23.902], [1.952, 4.351, 23.982], [-2.279, 4.406, 23.917]]}}, {"contact_face": "(111)", "contact_strains_percent": [3.9, 1.4], "area_angstrom2": 76.0, "formula": "Al16Ga57Sb36Y9", "electron_barrier_eV": 0.08, "hole_barrier_eV": 0.76, "interface_energy_J_per_m2": 0.31, "k_mesh": [4, 4, 1], "largest_force_eV_per_angstrom": 0.093, "relaxation_settled": true, "thickest_mixed_layer_angstrom": 0.0, "contact_atoms": 50, "contact_atoms_over_3.6_angstrom_from_the_semiconductors": 35, "structure_from_the_learned_potential": {"lattice_angstrom": [[-8.716, -0.0, 0.0], [-4.358, -8.716, 0.0], [-4.628, -4.236, 39.56]], "species": ["Ga", "Ga", "Ga", "Ga", "Ga", "Ga", "Ga", "Ga", "Ga", "Ga", "Ga", "Y", "Y", "Y", "Sb", "Sb", "Sb", "Sb", "Al", "Al", "Al", "Al", "Sb", "Sb", "Sb", "Sb", "Ga", "Ga", "Ga", "Ga", "Sb", "Sb", "Sb", "Sb", "Al", "Al", "Al", "Al", "Sb", "Sb", "Sb", "Sb", "Ga", "Ga", "Ga", "Ga", "Sb", "Sb", "Sb", "Sb", "Al", "Al", "Al", "Al", "Sb", "Sb", "Sb", "Sb", "Ga", "Ga", "Ga", "Ga", "Sb", "Sb", "Sb", "Sb", "Al", "Al", "Al", "Al", "Sb", "Sb", "Sb", "Sb", "Ga", "Ga", "Ga", "Ga", "Sb", "Sb", "Sb", "Sb", "Ga", "Ga", "Ga", "Ga", "Ga", "Y", "Y", "Ga", "Ga", "Ga", "Ga", "Ga", "Ga", "Ga", "Ga", "Ga", "Ga", "Ga", "Ga", "Ga", "Y", "Y", "Ga", "Ga", "Ga", "Ga", "Ga", "Ga", "Ga", "Ga", "Ga", "Ga", "Ga", "Ga", "Y", "Y"], "cartesian_positions_angstrom": [[-8.52, -3.101, -17.059], [-4.351, -3.686, -16.247], [-6.699, -6.489, -15.902], [-2.246, -2.302, -15.921], [-11.121, -6.461, -15.892], [-6.47, -2.245, -15.871], [-9.883, -4.467, -15.134], [-10.378, -8.696, -15.05], [-2.034, -0.075, -14.937], [-4.958, -5.322, -14.363], [-4.131, -7.67, -14.24], [-8.699, -2.169, -13.746], [-8.659, -6.649, -13.646], [-4.403, -2.261, -13.656], [-2.239, -4.298, -12.43], [-6.685, -4.321, -12.439], [-10.966, -8.71, -12.322], [-2.355, -0.093, -12.247], [-10.907, -6.437, -10.798], [-6.532, -6.482, -10.794], [-6.495, -2.238, -10.73], [-2.124, -2.284, -10.708], [-8.721, -6.528, -9.259], [-4.358, -6.532, -9.263], [-4.323, -2.196, -9.203], [-8.669, -2.163, -9.199], [-8.714, -4.362, -7.68], [-4.363, -4.375, -7.672], [-4.361, 0.012, -7.687], [0.001, 0.024, -7.676], [-2.179, -4.358, -6.152], [-6.537, -4.358, -6.152], [-6.537, -0.0, -6.152], [-2.179, -0.0, -6.152], [-10.896, -6.537, -4.608], [-6.537, -6.537, -4.608], [-6.537, -2.179, -4.608], [-2.179, -2.179, -4.608], [-8.716, -6.537, -3.064], [-4.358, -6.537, -3.064], [-4.358, -2.179, -3.064], [-8.716, -2.179, -3.064], [-8.716, -4.358, -1.532], [-4.358, -4.358, -1.532], [-4.358, -0.0, -1.532], [0.0, 0.0, -1.532], [-2.179, -4.358, 0.0], [-6.537, -4.358, 0.0], [-6.537, -0.0, 0.0], [-2.179, -0.0, 0.0], [-10.896, -6.537, 1.544], [-6.537, -6.537, 1.544], [-6.537, -2.179, 1.544], [-2.179, -2.179, 1.544], [-8.716, -6.537, 3.088], [-4.358, -6.537, 3.088], [-4.358, -2.179, 3.088], [-8.716, -2.179, 3.088], [-8.716, -4.358, 4.62], [-4.358, -4.358, 4.62], [-4.358, -0.0, 4.62], [0.0, 0.0, 4.62], [-2.179, -4.358, 6.152], [-6.537, -4.358, 6.152], [-6.537, -0.0, 6.152], [-2.179, -0.0, 6.152], [-10.924, -6.541, 7.682], [-6.51, -6.54, 7.682], [-6.566, -2.175, 7.678], [-2.17, -2.177, 7.679], [-8.716, -6.559, 9.189], [-4.371, -2.186, 9.208], [-8.726, -2.192, 9.252], [-4.36, -6.494, 9.281], [-8.738, -4.423, 10.724], [-4.349, -0.011, 10.72], [-4.374, -8.702, 10.764], [-4.388, -4.289, 10.812], [-10.879, -4.367, 12.301], [-6.61, -4.368, 12.316], [-6.52, -0.096, 12.361], [-2.197, -0.124, 12.381], [-10.976, -6.572, 13.782], [-7.352, -2.288, 13.809], [-1.271, -2.346, 13.785], [-6.556, -6.589, 13.789], [-8.795, -5.779, 14.871], [-8.786, 0.018, 15.231], [-4.47, -0.072, 15.242], [-4.439, -5.664, 14.961], [-4.433, -3.272, 15.596], [-2.16, -2.243, 16.141], [-6.717, -2.272, 16.259], [-8.712, -3.929, 16.443], [-10.955, -6.634, 16.398], [-6.778, -6.607, 16.406], [-6.577, -8.895, 17.452], [-5.899, -4.543, 17.47], [-11.293, -4.423, 17.484], [-6.574, -0.196, 17.538], [-4.422, -7.565, 18.049], [-8.811, -7.75, 18.457], [-4.403, -2.189, 18.726], [-8.83, -2.153, 18.824], [-8.807, -5.297, 18.996], [-4.356, -5.924, 19.886], [-6.574, -4.301, 19.877], [-6.67, -8.701, 19.958], [-11.396, -8.641, 20.045], [-2.34, -4.331, 19.987], [-6.482, -2.227, 21.168], [-10.422, -6.616, 21.151], [-6.722, -6.52, 21.132], [-2.235, -2.221, 21.215], [-4.481, -0.698, 21.38], [-8.764, -1.075, 21.919], [-8.714, -4.31, 22.249], [-4.42, -4.251, 22.378]]}, "structure_relaxed_in_r2scan": {"lattice_angstrom": [[-8.716, 0.0, 0.0], [-4.358, -8.716, 0.0], [-4.502, -4.188, 39.556]], "species": ["Ga", "Ga", "Ga", "Ga", "Ga", "Ga", "Ga", "Ga", "Ga", "Ga", "Ga", "Y", "Y", "Y", "Sb", "Sb", "Sb", "Sb", "Al", "Al", "Al", "Al", "Sb", "Sb", "Sb", "Sb", "Ga", "Ga", "Ga", "Ga", "Sb", "Sb", "Sb", "Sb", "Al", "Al", "Al", "Al", "Sb", "Sb", "Sb", "Sb", "Ga", "Ga", "Ga", "Ga", "Sb", "Sb", "Sb", "Sb", "Al", "Al", "Al", "Al", "Sb", "Sb", "Sb", "Sb", "Ga", "Ga", "Ga", "Ga", "Sb", "Sb", "Sb", "Sb", "Al", "Al", "Al", "Al", "Sb", "Sb", "Sb", "Sb", "Ga", "Ga", "Ga", "Ga", "Sb", "Sb", "Sb", "Sb", "Ga", "Ga", "Ga", "Ga", "Ga", "Y", "Y", "Ga", "Ga", "Ga", "Ga", "Ga", "Ga", "Ga", "Ga", "Ga", "Ga", "Ga", "Ga", "Ga", "Y", "Y", "Ga", "Ga", "Ga", "Ga", "Ga", "Ga", "Ga", "Ga", "Ga", "Ga", "Ga", "Ga", "Y", "Y"], "cartesian_positions_angstrom": [[-8.534, -3.15, -17.169], [-4.446, -3.694, -16.221], [-6.538, -6.488, -15.898], [-2.292, -2.327, -15.914], [-11.203, -6.412, -15.866], [-6.577, -2.255, -15.873], [-9.847, -4.426, -15.153], [-10.49, -8.692, -15.069], [-2.152, -0.085, -14.96], [-4.857, -5.291, -14.228], [-4.237, -7.696, -14.164], [-8.731, -2.152, -13.724], [-8.668, -6.668, -13.782], [-4.433, -2.226, -13.666], [-2.295, -4.292, -12.431], [-6.742, -4.319, -12.444], [-10.914, -8.744, -12.31], [-2.359, -0.097, -12.241], [-10.904, -6.446, -10.831], [-6.521, -6.475, -10.83], [-6.459, -2.262, -10.737], [-2.117, -2.291, -10.72], [-8.713, -6.528, -9.266], [-4.353, -6.535, -9.263], [-4.298, -2.192, -9.176], [-8.652, -2.172, -9.198], [-8.712, -4.373, -7.69], [-4.36, -4.38, -7.68], [-4.361, 0.022, -7.694], [0.004, 0.017, -7.69], [-2.179, -4.358, -6.152], [-6.537, -4.358, -6.152], [-6.537, 0.0, -6.152], [-2.179, 0.0, -6.152], [-10.896, -6.537, -4.608], [-6.537, -6.537, -4.608], [-6.537, -2.179, -4.608], [-2.179, -2.179, -4.608], [-8.716, -6.537, -3.064], [-4.358, -6.537, -3.064], [-4.358, -2.179, -3.064], [-8.716, -2.179, -3.064], [-8.716, -4.358, -1.532], [-4.358, -4.358, -1.532], [-4.358, 0.0, -1.532], [0.0, 0.0, -1.532], [-2.179, -4.358, 0.0], [-6.537, -4.358, 0.0], [-6.537, 0.0, 0.0], [-2.179, 0.0, 0.0], [-10.896, -6.537, 1.544], [-6.537, -6.537, 1.544], [-6.537, -2.179, 1.544], [-2.179, -2.179, 1.544], [-8.716, -6.537, 3.088], [-4.358, -6.537, 3.088], [-4.358, -2.179, 3.088], [-8.716, -2.179, 3.088], [-8.716, -4.358, 4.62], [-4.358, -4.358, 4.62], [-4.358, 0.0, 4.62], [0.0, 0.0, 4.62], [-2.179, -4.358, 6.152], [-6.537, -4.358, 6.152], [-6.537, 0.0, 6.152], [-2.179, 0.0, 6.152], [-10.93, -6.539, 7.697], [-6.526, -6.538, 7.695], [-6.573, -2.174, 7.695], [-2.172, -2.176, 7.696], [-8.73, -6.554, 9.199], [-4.377, -2.16, 9.209], [-8.734, -2.172, 9.276], [-4.376, -6.48, 9.288], [-8.779, -4.415, 10.734], [-4.366, 0.0, 10.753], [-4.388, -8.673, 10.797], [-4.431, -4.262, 10.808], [-10.941, -4.36, 12.291], [-6.645, -4.39, 12.31], [-6.534, -0.113, 12.36], [-2.204, -0.125, 12.389], [-10.871, -6.582, 13.783], [-7.376, -2.308, 13.794], [-1.305, -2.354, 13.785], [-6.48, -6.61, 13.843], [-8.764, -5.766, 14.78], [-8.762, -0.002, 15.247], [-4.447, -0.06, 15.223], [-4.449, -5.684, 15.019], [-4.446, -3.272, 15.555], [-2.193, -2.241, 16.141], [-6.719, -2.268, 16.232], [-8.663, -3.953, 16.399], [-11.114, -6.637, 16.4], [-7.08, -6.573, 16.52], [-6.534, -8.878, 17.443], [-5.874, -4.584, 17.431], [-11.073, -4.427, 17.506], [-6.488, -0.198, 17.531], [-4.395, -7.672, 18.143], [-8.805, -7.788, 18.529], [-4.34, -2.213, 18.733], [-8.785, -2.178, 18.813], [-8.794, -5.351, 19.102], [-4.355, -5.875, 19.824], [-6.576, -4.304, 19.859], [-6.787, -8.697, 19.976], [-11.456, -8.63, 20.098], [-2.341, -4.334, 20.018], [-6.466, -2.214, 21.122], [-10.351, -6.649, 21.154], [-6.629, -6.53, 21.143], [-2.105, -2.205, 21.2], [-4.393, -0.857, 21.567], [-8.709, -1.163, 22.249], [-8.698, -4.33, 22.263], [-4.397, -4.237, 22.384]]}}], "notes_on_the_results": {"notes": ["at electron barriers under 0.15 eV the Fermi level is inside r²SCAN's own conduction band, whose electrons may hold the barrier up", "in 1 of its 2 cells the two crystals have mixed, so the interface isn't abrupt: the barrier there is that of the mixed layer found, and not of the contact's own crystal and face, and the interface energy includes the heat of that reaction, as far as this thin cell and short search let it go", "the search could add or remove atoms at the chemical potentials given, as if from a reservoir, and the interface energy includes what that gained; had the two crystals been their only source, with pure elements left over or the alloy's proportions shifted, the same cells would give 0.75 J/m², or less if those elements reacted in turn", "along (001) this ordered alloy is a stack of pure planes, and the search tried only three of each face's four endings, so which parent compound's layer meets the contact, and a surplus of up to a plane, may come from that limit or from only a slight preference"]}, "run_times": ["structure search with the learned potential PET-MAD, 2 runs (64 to 118 atoms): 429 to 533 s each on 16 vCPUs (AMD EPYC).", "r²SCAN relaxation of a contact's cell in our DFT code, 2 runs (64 to 118 atoms): 93 to 226 s each on 16 vCPUs (Intel Xeon).", "r²SCAN single point of a contact's cell in our DFT code (64 atoms): 30 s on 16 vCPUs (AMD EPYC).", "r²SCAN single point of the bulk semiconductor in our DFT code (4 atoms): 7 s on 16 vCPUs (Intel Xeon).", "r²SCAN single points of the bulk references in our DFT code, 4 runs (2 to 14 atoms): 5 to 12 s each on 8 vCPUs (AMD EPYC).", "r²SCAN single points of the bulk references in our DFT code, 2 runs (1 to 2 atoms): 5 s each on 16 vCPUs (AMD EPYC).", "r²SCAN single point of a contact's cell in our DFT code (118 atoms): 89 s on 32 vCPUs (AMD EPYC)."]}